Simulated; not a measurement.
{"formula": "Cs2W3O9(TeO3)", "space_group": "P6_3", "property": "the elastic constants, and the bulk, shear and Young's moduli", "method": {"name": "small strains, starting from the crystal as relaxed in revPBE", "program": "our DFT code", "run_in": "revPBE", "as_run": ["Our DFT code strained the relaxed crystal, in revPBE."], "by_quantity": ["bulk modulus: revPBE, Hill's mean"], "in_general": "The cell is strained slightly along each independent direction, its atoms are relaxed, and the elastic constants are read from the stresses, in the ground state's own method and magnetic order. The moduli are Hill's means for a dense polycrystal at 0 K. They say how a perfect crystal gives at first, and nothing of when it yields or breaks. Our DFT code, VASP or ABINIT gives the forces and stresses, and our own scripts fit the constants to them. Outside our DFT code they also relax the atoms, and they correct VASP's stress for its cutoff."}, "notes": ["Our DFT code strained the relaxed crystal, in revPBE."], "caution": "Some of these results are doubtful; see the notes after them.", "structure": {"cell": {"a": 7.452, "c": 13.513}, "sites": [["Cs", "2b", "1/3", "2/3", 0], ["Cs", "2b", "1/3", "2/3", 0.3723], ["W", "6c", 0.1456, 0.3375, 0.6756], ["Te", "2a", 0, 0, 0.454], ["O", "6c", 0.0905, 0.5476, 0.6427], ["O", "6c", 0.1212, 0.2459, 0.18], ["O", "6c", 0.1299, 0.8647, 0.5172], ["O", "6c", 0.1883, 0.3808, 0.8032]], "relaxed_in": "revPBE", "starting_structure": "a measured one from the Crystallography Open Database"}, "values": {"bulk_modulus_in_GPa": 36, "shear_modulus_in_GPa": 17, "Young's_modulus_in_GPa": 44}, "notes_on_the_results": {"notes": ["Elastic constants in GPa (atoms relaxed under strains of about 1%, x along a and y in the plane of a and b): C₁₁ = 111, C₁₂ = 49.8, C₁₃ = 16.9, C₃₃ = 27.5, C₄₄ = 8.7.", "A polycrystal, by Hill's mean: bulk modulus 36.2 GPa, shear modulus 17.1 GPa, Young's modulus 44.4 GPa, Poisson's ratio 0.30. The crystal is so anisotropic that the mean is only a rough guide, since Reuss's and Voigt's bounds put the bulk modulus between 26.0 and 46.4 GPa and the shear modulus between 13.6 and 20.7 GPa."]}, "run_times": {"this_calculation": ["Our DFT code, revPBE relaxation in a fixed cell for the elastic constants, 5 runs (36 atoms, 48 k-points): from 21 s (4 steps) to 2.1 min (7 steps) on 16 vCPUs, summing to 6.0 min."]}}